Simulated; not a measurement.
{"formula": "Rb3PbCr2Br9", "space_group": "Cm", "property": "relaxed structure and formation energy", "method": {"name": "r²SCAN+U+rVV10 (U = 1 eV on Cr)", "program": "our DFT code", "known_error": "On oxides and halides with a U in our tests, it missed measured formation enthalpies by 0.03 eV per atom and volumes by 2% on average. Its competing phases and elements may have used any of our builds. Put on one zero, their energies agreed within 0.13 meV per atom in nine of ten, but about one magnetic run in fifty ended in another state."}, "notes": ["A learned potential took the relaxation's first steps, and DFT finished it. No distortion of lower symmetry was looked for, except any that an order of spins or orbitals brings, so the crystal may be unstable against one.", "The values with spin–orbit coupling rest on a further run, with no atom moved and the spins started along c. All the others leave it out. In our tests on six compounds, our DFT code and VASP differed by 0.01 eV per atom on average in the coupling's effect on the formation energy.", "The hull is built from a list of measured and predicted phases of these elements, in the same method. Most of those were relaxed by a learned potential and then loosely by DFT, which in a few left the potential's cell as it was.", "The energies of the metals with a U, and of O₂, F₂ and Cl₂, each have a shift that is fitted to measured formation enthalpies.", "A label such as Rb1 counts that element's sites, in the structure's order.", "The formation energy is relative to bcc Rb, fcc Pb, Cr's fitted energy and solid Br₂.", "Our list of phases has no other structure of this formula, so none was compared.", "In our tests on five chlorides and bromides, the gap in r²SCAN with a U was up to 1.5 eV too narrow.", "r²SCAN+U+rVV10 can choose the wrong magnetic order, or give one to a crystal that really has none.", "With a U, an order of the d orbitals can distort a crystal far more than it really does."], "caution": "Some of these results are doubtful; see the notes after them.", "structure": {"cell": {"a": 13.561, "b": 7.579, "c": 9.479, "beta": 90.59}, "sites": [["Rb", "2a", 0, 0, 0], ["Rb", "2a", 0.3207, 0, 0.3572], ["Rb", "2a", 0.6513, 0, 0.6742], ["Pb", "2a", 0.3282, 0, 0.8495], ["Cr", "2a", 0.6552, 0, 0.1922], ["Cr", "2a", 0.9877, 0, 0.4916], ["Br", "2a", 0.164, 0, 0.6554], ["Br", "2a", 0.5294, 0, 0.9931], ["Br", "2a", 0.7869, 0, 0.3796], ["Br", "4b", 0.0455, 0.2418, 0.3209], ["Br", "4b", 0.2597, 0.2582, 0.0498], ["Br", "4b", 0.4263, 0.2641, 0.6629]], "relaxed_in": "r²SCAN+U+rVV10 (U = 1 eV on Cr)", "before_relaxation": {"source": "a calculated one from the Alexandria database", "space_group": "P-3m1", "cell": {"a": 7.76, "c": 9.693}, "sites": [["Rb", "1a", 0, 0, 0], ["Rb", "2d", "1/3", "2/3", 0.3115], ["Pb", "1b", 0, 0, 0.5], ["Cr", "2d", "1/3", "2/3", 0.8473], ["Br", "3e", 0.5, 0, 0], ["Br", "6i", 0.1752, 0.8248, 0.6878]]}}, "values": {"formation_energy_eV_per_atom": -1.378, "energy_above_hull_meV_per_atom": 43, "band_gap_eV": 0.57, "gap_is_direct": false, "least_direct_gap_eV": 0.65, "density_g_per_cm3": 4.39, "volume_Å3_per_atom": 32.47, "magnetic_order": "ferromagnetic", "kind_of_order_is_decided_in_this_method": true, "net_moment_μB_per_formula_unit": 8.0, "formation_energy_with_spin_orbit_eV_per_atom": -1.358, "band_gap_with_spin_orbit_eV": 0.5, "dimensions_of_bonding": 3, "is_polar": true, "nearest_neighbours_Å": {"Cr–Br": 2.51, "Pb–Br": 2.87, "Rb–Br": 3.36}, "neighbours": {"Rb1": "11 Br at 3.60 to 4.05 Å [1 more Br at 4.64 Å]", "Rb2": "11 Br at 3.55 to 4.17 Å [1 more Br at 4.49 Å]", "Rb3": "12 Br at 3.36 to 4.25 Å [RbBr₁₂ cuboctahedron]", "Pb": "6 Br at 2.87 to 3.04 Å [PbBr₆ octahedron, angles 82 to 100°]", "Cr1 and Cr2": "6 Br at 2.51 to 2.91 Å [CrBr₆ octahedron, uneven bonds, angles 86 to 95°]", "Br1, Br5 and Br6": "1 Cr at 2.56 to 2.84 Å, 1 Pb at 2.87 to 2.99 Å (Cr–Br–Pb 165 to 173°) and 4 Rb at 3.55 to 4.25 Å", "Br2": "1 Cr at 2.53 Å, 1 Pb at 3.04 Å (Cr–Br–Pb 158°) and 3 Rb (1 at 3.46 and 2 at 3.81 Å)", "Br3": "2 Cr at 2.51 and 2.91 Å (156° apart) and 3 Rb (1 at 3.36 and 2 at 3.82 Å)", "Br4": "2 Cr at 2.57 and 2.75 Å (163° apart) and 4 Rb (2 at 3.60 to 3.64 and 2 at 4.12 to 4.17 Å)"}, "lowest_mixture_of_other_formulas": [{"formula": "RbCrBr3", "space_group": "C2/c", "share_of_atoms": 0.5, "formation_energy_eV_per_atom": -1.401, "structure_is_by_analogy": true}, {"formula": "RbPb2Br5", "space_group": "I4/mcm", "share_of_atoms": 0.267, "formation_energy_eV_per_atom": -1.324, "structure_is_from": "the Materials Project"}, {"formula": "Rb2CrBr4", "space_group": "Cmce", "share_of_atoms": 0.233, "formation_energy_eV_per_atom": -1.573, "structure_is_by_analogy": true}], "energy_above_that_mixture_meV_per_atom": 43}, "notes_on_the_results": {"notes": ["The crystal's relaxation began in space group P-3m1 with 15 atoms in the primitive cell, and didn't keep that symmetry.", "Through its 6 Br, Pb shares corners with 6 Cr. Through its 6 Br, each Cr shares corners with 3 Pb and 3 Cr (Cr–Br–Cr 156 to 163°). That count leaves out Rb.", "Occupations of the d shells' natural orbitals, out of 1 for each spin, with U = 1 eV on Cr: Cr2, majority 0.99 × 3, 0.95, 0.36 and minority 0.16, 0.08, 0.05, 0.04 × 2; Cr1, majority 0.99 × 3, 0.94, 0.34 and minority 0.16, 0.09, 0.05 × 2, 0.03.", "The electrons with a U may settle in several states, and this is the lowest that a search found in this cell. The orbitals with a U have less symmetry than the starting structure, and the atoms were free to follow.", "The band gap is indirect, from the zone-boundary point k = (0.5, 0.5, −0.5) to a point near k = (0.98, 0.34, −0.49). At their nearest, the two edges' k-points lie 0.26 Å⁻¹ apart. Both edges of the gap belong to the majority spin. The least direct gap within one spin lies at a point near k = (0.71, 0.33, 0.41). Here k is in the reciprocal axes of the conventional cell.", "Spin–orbit coupling changes the gap by at most a third, and on average narrows the direct gaps by under a third of the least one, so the bands are taken not to be inverted by it."]}, "run_times": {"relaxation_and_ground_state": ["The learned potential PET-OMat, first guess at the structure, which DFT may not use (15 atoms): 9 s on 4 vCPUs (Intel Xeon).", "Our DFT code, r²SCAN+U+rVV10 single point, 12 runs (15 atoms, spin-polarised): from 25 s (18 k-points) to 1.8 min (36 k-points, light settings) on 4 vCPUs (Intel Xeon), summing to 13 min.", "Our DFT code, r²SCAN+U+rVV10 single point, 42 runs (spin-polarised): from 9 s (15 atoms, 36 k-points, light settings) to 3.6 min (30 atoms, 144 k-points) on 16 vCPUs, summing to 36 min.", "Our DFT code, r²SCAN+U+rVV10 search for the lowest filling of the orbitals, 3 runs (spin-polarised, light settings): from 1.9 min to 13 min (both of those: 15 atoms, 9 k-points) on 4 vCPUs (Intel Xeon), summing to 18 min.", "Our DFT code, r²SCAN+U+rVV10 relaxation, 9 runs (spin-polarised): from 66 s (15 atoms, 36 k-points, 8 steps) to 2.2 min (30 atoms, 18 k-points, 11 steps) on 16 vCPUs (Intel Xeon), summing to 15 min.", "Our DFT code, r²SCAN+U+rVV10 single point with band energies, 4 runs (15 atoms, spin-polarised): from 31 s (36 k-points, bands at 21 k-points) to 72 s (90 k-points, bands at 75 k-points) on 16 vCPUs (Intel Xeon), summing to 3.5 min.", "Our DFT code, r²SCAN+U+rVV10+SOC single point with band energies, 2 runs (15 atoms, 36 k-points): 68 s (with a search for the band edges over many further k-points) and 97 s (bands at 21 k-points) on 16 vCPUs (Intel Xeon).", "Together these used 17 vCPU-hours."]}}